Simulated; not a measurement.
{"formula": "LaTcSiN", "space_group": "P4/nmm", "property": "plasma frequency and Fermi velocity", "method": {"name": "r²SCAN", "program": "The DFT code and BoltzTraP2 26.3.1", "known_error": "In our tests on 28 metals, its plasma frequencies missed the measured ones by 13% in the median and were mostly too high, most of all in the magnets Fe and FeSn, at 1.7 and 2.6 times the measured."}, "notes": ["BoltzTraP2 interpolated the bands from 147 irreducible k-points. The sums over the Fermi surface are at 300 K, without spin–orbit coupling. The plasma frequency is Drude's, unscreened. All electrons are taken to have one mean free path λ, which isn't calculated. Correlations that make electrons heavier are left out."], "structure": {"origin_choice": 2, "cell": {"a": 3.934, "c": 8.646}, "sites": [["La", "2c", 0.25, 0.25, 0.3466], ["Tc", "2a", 0.75, 0.25, 0], ["Si", "2c", 0.25, 0.25, 0.8348], ["N", "2c", 0.25, 0.25, 0.6298]], "relaxed_in": "r²SCAN", "starting_structure": "a calculated one from the Alexandria database"}, "values": {"plasma_frequency_eV": 3.75, "rms_fermi_velocity_1e5_m_per_s": 4.93, "resistivity_times_mean_free_path_1e-16_ohm_m2": 18.0, "lowest_plasma_frequency_eV": 1.81, "highest_plasma_frequency_eV": 4.41, "resistivity_times_mean_free_path_along_best_axis_1e-16_ohm_m2": 12.9, "resistivity_times_mean_free_path_along_worst_axis_1e-16_ohm_m2": 88.2}, "ground_state": {"method": "r²SCAN", "program": "dft", "energy_above_hull_meV_per_atom": 0, "magnetic_order": "none"}, "notes_on_the_results": {"notes": ["The plasma frequency is 4.41 eV in the ab plane and 1.81 along c, with a root mean square of 3.75. On their own k-mesh, these sums have 0.37 states per eV and atom at the Fermi level.", "The resistivity times λ is 12.9 × 10⁻¹⁶ Ω m² in the ab plane and 88.2 along c, with a harmonic mean of 18.0."]}, "run_times": {"this_property": ["r²SCAN single point with band energies, 2 runs (8 atoms, 300 k-points): 12 s (bands at 72 k-points) and 18 s (bands at 147 k-points) on 4 vCPUs (Intel Xeon).", "r²SCAN single point with band energies (8 atoms, 300 k-points, bands at 320 k-points): 9 s on 16 vCPUs (Intel Xeon).", "BoltzTraP2, band interpolation and Boltzmann transport, 2 runs (8 atoms, 5 bands): 4 s (147 irreducible k-points) and 5 s (72 irreducible k-points) on 4 vCPUs (AMD EPYC).", "Together these used 5.0 vCPU-minutes."]}}